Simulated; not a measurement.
{"formula": "SnB2S4", "space_group": "Cccm", "property": "dielectric response", "method": {"name": "r²SCAN perturbation theory, at 0 K", "program": "dft", "known_error": "In our tests against measurements, in r²SCAN, electronic permittivities of main-group and closed-shell compounds were typically 4% too high (65 crystals)."}, "notes": ["The indices and the reflectance, at normal incidence, hold well below the gap and above the vibrations, and the polarisability is by Clausius and Mossotti's relation. A single permittivity is a mean over directions, and the single index and the reflectance follow from the mean electronic permittivity. The principal indices are listed lowest first, and the birefringence is their spread.", "Tensors have x along a and y in the plane of a and b, and a Born tensor is that of the atom at its site's listed position, with a row for each direction of the field. An element's sites are numbered in the structure's order.", "The listed frequencies are harmonic, at Γ and transverse, with each degenerate set given once, and a negative one is imaginary. Stability away from Γ wasn't calculated.", "The values leave out spin–orbit coupling.", "The remaining notes are on the crystal's structure and ground state.", "The gap in r²SCAN is typically 20 to 30% too narrow, by our tests."], "values": {"static_permittivity": null, "electronic_permittivity": 7.78, "ionic_permittivity": null, "refractive_index": 2.79, "principal_refractive_indices": [2.661, 2.834, 2.867], "birefringence": 0.206, "reflectance_below_the_gap": 0.223, "electronic_polarisability_Å3_per_formula_unit": 21.7, "static_permittivity_tensor": null, "electronic_permittivity_tensor": [[7.08, 0, 0], [0, 8.22, 0], [0, 0, 8.03]], "born_charges_e": [{"site": "Sn", "mean": 4.44, "tensor": [[2.62, 0, 0], [0, 5.41, 0], [0, 0, 5.28]]}, {"site": "B", "mean": 1.61, "tensor": [[2.99, -0.79, 0], [-0.08, 0.92, 0], [0, 0, 0.92]]}, {"site": "S1", "mean": -1.92, "tensor": [[-2.16, -0.67, 0], [-0.89, -1.89, 0], [0, 0, -1.7]]}, {"site": "S2", "mean": -1.91, "tensor": [[-2.13, 0.72, 0], [0.36, -1.74, 0], [0, 0, -1.85]]}], "infrared_active_frequencies_cm-1": [38, 60, 60, 85, 92, 251, 262, 264, 377, 380, 605, 606, 669, 670, 676], "permittivity_that_each_adds": null, "other_optical_frequencies_cm-1": [-27, 29, 76, 119, 132, 150, 220, 231, 257, 269, 273, 277, 284, 376, 380, 422, 425, 566, 567, 571, 573, 688, 777, 780], "highest_polar_longitudinal_frequency_cm-1": 723}, "structure": {"cell": {"a": 5.167, "b": 10.068, "c": 10.076}, "sites": [["Sn", "4a", 0, 0, 0.25], ["B", "8l", 0.0004, 0.2542, 0], ["S", "8k", 0.25, 0.25, 0.1428], ["S", "8l", 0.2439, 0.8923, 0]], "relaxed_in": "r²SCAN", "starting_structure": "a calculated one, made by putting other elements into a structure from the Materials Project or the Crystallography Open Database and relaxing it with the learned potential PET-OMat"}, "ground_state": {"method": "r²SCAN", "program": "dft", "energy_above_hull_meV_per_atom": 47, "magnetic_order": "none"}, "notes_on_the_results": {"notes": ["The static permittivity is too unsure to count as a result. A vibration at Γ is imaginary, at 27i cm⁻¹, so in r²SCAN the crystal would distort, unless zero-point motion or heat holds it. The ions' response holds only at a minimum. Moving the atoms along the vibration at 27i cm⁻¹ would lower the space group to C2/c. As calculated, the static permittivity would be 21.4 along a, 119 along b and 51.1 along c, with a mean of 64.0.", "The lowest optical vibration's kinetic energy is 99% Sn, and the highest one's 95% B.", "The structure's symmetry forbids piezoelectricity.", "The remaining notes are on the crystal's structure and ground state.", "Another structure of this formula, one built by analogy with a form of SrB₂S₄, in space group P2_1/c, lies 27 meV per atom below the crystal."]}, "run_times": {"this_property": ["r²SCAN DFPT Γ-point phonons, permittivity and Born charges with their ground state (14 atoms, 81 k-points, further k-points of its own for the field's response): 78 s on 16 vCPUs (Intel Xeon).", "r²SCAN DFPT Γ-point phonons with their ground state (14 atoms, 288 k-points): 1.9 min on 16 vCPUs (Intel Xeon).", "Together these used 52 vCPU-minutes."]}}